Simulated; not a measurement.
{"formula": "C13H14Br2", "space_group": "P-1", "property": "Bader charges", "method": {"name": "r²SCAN+rVV10, with Bader's analysis of the density", "program": "our DFT code", "known_error": "In our tests on over 100 crystals, our DFT code's and VASP's mean charges of an element differed by 0.01 e in the median, and by about 0.3 e at most, in perchlorates, where our DFT code's match a calculation with all the electrons."}, "notes": ["Sites are numbered by element in the order of the structure's list, and are given only where an element's atoms differ by 0.05 e or more.", "A Bader charge is not an oxidation state: in a salt it's usually smaller, and in an alloy it also counts how the atoms share the space.", "Our own script averages the atoms' charges, and gives any maximum of the density on a bond between two like atoms of a non-metal or metalloid to those atoms.", "The remaining notes are on the crystal's structure and ground state.", "In a crystal of molecules, the gap in r²SCAN+rVV10 was typically 35 to 45% narrower than by G₀W₀ in our tests."], "structure": {"cell": {"a": 7.323, "b": 9.306, "c": 9.867, "alpha": 111.29, "beta": 96.14, "gamma": 100.04}, "sites": [["C", "2i", 0.0313, 0.2507, 0.0564], ["C", "2i", 0.0633, 0.6518, 0.8309], ["C", "2i", 0.1345, 0.4153, 0.1681], ["C", "2i", 0.1862, 0.6819, 0.7306], ["C", "2i", 0.1863, 0.6594, 0.5723], ["C", "2i", 0.2446, 0.6042, 0.8288], ["C", "2i", 0.259, 0.985, 0.7341], ["C", "2i", 0.2689, 0.8165, 0.6971], ["C", "2i", 0.3095, 0.4583, 0.8142], ["C", "2i", 0.3725, 0.0311, 0.2919], ["C", "2i", 0.3832, 0.0104, 0.1347], ["C", "2i", 0.4104, 0.6171, 0.9361], ["C", "2i", 0.4437, 0.9385, 0.7489], ["H", "2i", -0.0092, 0.2355, 0.9421], ["H", "2i", 0.0692, 0.1495, 0.0722], ["H", "2i", 0.0551, 0.6473, 0.5022], ["H", "2i", 0.1598, 0.5087, 0.1267], ["H", "2i", 0.2449, 0.4233, 0.2547], ["H", "2i", 0.2251, 0.372, 0.8461], ["H", "2i", 0.2129, 0.0476, 0.836], ["H", "2i", 0.2241, 0.0211, 0.6434], ["H", "2i", 0.2829, 0.5923, 0.5166], ["H", "2i", 0.3413, 0.0988, 0.0987], ["H", "2i", 0.3483, 0.8904, 0.0519], ["H", "2i", 0.3939, 0.6357, 0.0486], ["H", "2i", 0.3826, 0.4084, 0.7244], ["H", "2i", 0.4503, 0.3303, 0.0744], ["Br", "2i", 0.2786, 0.2092, 0.4114], ["Br", "2i", 0.2917, 0.8465, 0.3357]], "relaxed_in": "r²SCAN+rVV10", "starting_structure": "a measured one from the Crystallography Open Database"}, "values": {"mean_charges_e": {"C": -0.05, "H": 0.05, "Br": -0.08}, "charges_of_unlike_sites_e": {"C1": -0.08, "C2": -0.04, "C3": -0.06, "C4": -0.02, "C5": -0.04, "C6": -0.05, "C7": -0.02, "C8": -0.03, "C9": -0.06, "C10": -0.06, "C11": -0.03, "C12": -0.06, "C13": -0.04, "H1": 0.05, "H2": 0.03, "H3": 0.06, "H4": 0.04, "H5": 0.05, "H6": 0.04, "H7": 0.05, "H8": 0.08, "H9": 0.05, "H10": 0.06, "H11": 0.1, "H12": 0.05, "H13": 0.05, "H14": 0.04}, "mean_basin_volumes_Å3": {"C": 9.8, "H": 6.9, "Br": 36.4}}, "ground_state": {"method": "r²SCAN+rVV10", "program": "our DFT code", "energy_above_hull_meV_per_atom": 352, "magnetic_order": "none"}, "notes_on_the_results": {"notes": ["The basins leave out 2% of the cell, where the density is under 0.001 electrons per bohr³.", "The remaining notes are on the crystal's structure and ground state.", "Its volume ends 6% smaller than in the measured structure from which it began. The calculation leaves out thermal and zero-point expansion."]}, "run_times": {"this_property": ["Our DFT code, r²SCAN+rVV10 single point with Bader charges (58 atoms, 80 k-points): 29 s on 16 vCPUs (AMD EPYC)."]}}